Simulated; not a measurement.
{"formula": "SmAlO3", "space_group": "Pnma", "property": "relaxed structure and ground state", "method": {"name": "vdW-DF-cx", "program": "VASP 6.6.1", "in_general": "The crystal is relaxed with density functional theory in VASP, a plane-wave PAW code, using vdW-DF-cx, a nonlocal van der Waals functional, with spin. DFT starts from a learned potential's guess (PET-MAD or PET-OMat) where that lies near the starting structure, and from the starting structure too where the guess goes far. A few collinear magnetic orders are tried wherever a moment survives, and the relaxation keeps the starting symmetry unless such an order lowers it. All this is at 0 K, for perfectly ordered crystals, without zero-point energy, spin–orbit coupling or a Hubbard U. VASP gives the energies, forces and stresses, and our own optimiser moves the atoms and the cell, with the stress corrected for the finite cutoff.", "caveats": ["Holding 4f in the core can leave false steps in formation energy against La and Lu, which keep it in the valence. We haven't measured them in vdW-DF-cx. A frozen 4f shell overstates the lanthanides' contraction. In our r²SCAN tests against measured cells, insulators' volumes were typically 2% too large with Pr or Nd and 1 to 2% too small with Dy to Tm, against 0.5% too large with Y, La or Lu.", "Our PAW files hold the 4f electrons of Sm in the core, as those of a trivalent ion, so its 4f moments and levels are left out unless a method treats that shell by name."]}, "notes": ["Sm is calculated as trivalent, with its 4f electrons held in the core, so their moment and levels are left out.", "Holding 4f in the core can leave false steps in formation energy against La and Lu, which keep it in the valence. We haven't measured them in vdW-DF-cx. A frozen 4f shell overstates the lanthanides' contraction. In our r²SCAN tests against measured cells, insulators' volumes were typically 2% too large with Pr or Nd and 1 to 2% too small with Dy to Tm, against 0.5% too large with Y, La or Lu."], "values": {"volume_Å3_per_atom": 10.46, "density_g_per_cm3": 7.16, "formation_energy_eV_per_atom": -3.475, "band_gap_eV": 4.72, "least_direct_gap_eV": 4.72, "magnetic_order_without_4f_moments": "none"}, "structure": {"cell": {"a": 5.296, "b": 7.473, "c": 5.284}, "sites": [["Sm", "4c", 0.0314, 0.25, 0.4924], ["Al", "4a", 0, 0, 0], ["O", "4c", 0.4891, 0.25, 0.5693], ["O", "8d", 0.2209, 0.5371, 0.7216]], "relaxed_in": "vdW-DF-cx", "starting_structure": "a measured one from the Crystallography Open Database", "before_relaxation": {"space_group": "Pnma", "cell": {"a": 5.29, "b": 7.474, "c": 5.291}, "sites": [["Sm", "4c", 0.024, 0.25, 0.495], ["Al", "4a", 0, 0, 0], ["O", "4c", 0.4903, 0.25, 0.5644], ["O", "8d", 0.223, 0.5335, 0.7234]]}}, "measured": ["Measured at an unlisted temperature: a = 5.290 Å, b = 7.474 Å and c = 5.291 Å (Marezio et al., Journal of Solid State Chemistry 4, 11, 1972; COD 1524853). The relaxed volume is the same. In the measured cell, the relaxed fractional coordinates put every atom within 0.05 Å of its measured place."], "notes_on_the_results": {"notes": ["Relaxed SmAlO₃: space group Pnma, 20 atoms in the primitive cell, 10.46 Å³ per atom, 7.16 g/cm³", "Neighbours: Sm has 10 O at 2.33 to 2.98 Å [2 more O at 3.10 Å]. Al has 6 O (4 at 1.90 and 2 at 1.91 Å) [AlO₆ octahedron]. O1 has 2 Al at 1.90 Å (158° apart) and 4 Sm (2 at 2.33 to 2.46 and 2 at 2.90 to 2.98 Å). O2 has 2 Al at 1.90 and 1.91 Å (159° apart) and 3 Sm (1 at 2.37, 1 at 2.51 and 1 at 2.66 Å). The shortest Sm–Al distance is 3.11 Å, Sm–Sm 3.68 Å and Al–Al 3.74 Å.", "Formation energy: −3.475 eV per atom, from rhombohedral Sm (space group R-3m), fcc Al (space group Fm-3m) and O₂ molecules.", "Magnetism: no moments survive from a start with parallel spins. Sm's 4f moment is left out, since its 4f electrons are held in the core.", "Band gap (vdW-DF-cx): 4.72 eV, direct, at Γ."]}, "run_times": {"this_calculation": ["The learned potential PET-OMat, first guess at the structure, which DFT may not use (20 atoms): 14 s on 4 vCPUs (AMD EPYC).", "VASP, vdW-DF-cx single point, 2 runs (20 atoms): 38 s (24 k-points, spin-polarised, light settings) and 46 s (96 k-points) on 32 vCPUs.", "The learned potential PET-OMat, finite-difference Hessian to precondition DFT's relaxation (20 atoms): 11 s on 4 vCPUs (Intel Xeon).", "VASP, vdW-DF-cx relaxation (20 atoms, 24 k-points, 3 steps): 72 s on 32 vCPUs (Intel Xeon).", "VASP, vdW-DF-cx single point with band energies (20 atoms, 54 k-points, bands at 101 k-points): 2.1 min on 32 vCPUs (AMD EPYC).", "Together these used 2.5 vCPU-hours."]}}